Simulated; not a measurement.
{"step": "COH* → CO* + H*", "face": "Mo₅Si₃(110)", "about": "Part of a network of reactions for the thermal atomic layer deposition of Mo5Si3 on itself. The slab was cut from the crystal at rev-vdW-DF2's lattice (a = 9.661, c = 4.905 Å), and is 6.8 Å thick, with its lowest 39% of atoms held and Si outermost. In rev-vdW-DF2 it had the lowest surface energy of 18 endings of 3 low-index faces that aren't polar, each in its smallest cell, at chemical potentials midway between those of the film's equilibria with its two neighbouring solids. In rev-vdW-DF2's tests of this slab with Cl, CO and an adatom, a finer k-mesh than the energies' moved an energy of adsorption by up to 0.01 eV (0.7%), a wider cell (where the site was the same) by 0.010 eV (0.5%), and more held layers by 0.11 eV (5.8%), where the percentages are of those energies' mean size.", "method": "Plane-wave PAW DFT in our DFT code. rev-vdW-DF2 made the structures and vibrations, from starts that learned potentials proposed, and r²SCAN+rVV10, optB88-vdW and RPBE are single points on those structures. optB88-vdW is close kin to rev-vdW-DF2, so their agreement shows little, and RPBE has no dispersion, so it binds large fragments too weakly. A star marks what is adsorbed. Each fragment is alone in its cell on a clean face, where a film that grows is crowded and rough. Energies are electronic, with no zero-point energy unless they say so. The slab is Mo30Si24, with its lowest 21 atoms held, in a cell of 1.01 nm² by 22.5 Å, with a dipole correction. Its k-mesh is 2×2 shifted for structures and 3×3 for energies, which are extrapolated from a Gaussian smearing of 0.2 eV. Each energy had a search for lower electronic states. rev-vdW-DF2's also tested for a magnet, and the other methods have spin only where it found one. Wavenumbers are with the slab held still, so by the reduced mass the stretch of a bond to one of its atoms is too low, by up to about half where that atom is much the lighter. Reactants and products are each at their lowest found, and apart, from runs that aren't among those timed here. Atoms count as bonded within 1.22 times the sum of their covalent radii plus 0.1 Å, and hollows of different stacking aren't told apart.", "search": "The learned potential PET-MAD began 18 scans and 40 guesses with the bonds half made, and refined the lowest, which it also tried at 24 other places. Another learned potential climbed from 32 copies of the lowest tops. DFT tried 1 of the lowest paths, and a lower one may exist. Moves between sites and conformers are taken to be faster than the step. One calculator jumped between all these structures, which is the likely cause of any warning on its trajectory's energy.", "known_errors": ["Against 15 barriers of small molecules on Ru, Rh, Ir and NiAl, derived from measurements (three are those of functionals that match molecular beams, one of them RPBE), the mean absolute error was 0.41 eV (46% of the mean size) in rev-vdW-DF2, 0.50 (55%) in r²SCAN+rVV10, 0.35 (39%) in optB88-vdW and 0.16 (18%) in RPBE. On average rev-vdW-DF2 put the 7 from the gas 0.56 eV (77%) too low, the 5 splittings on the surface 0.29 eV (31%) too low and the 3 recombinations 0.28 eV (22%) too high. In rev-vdW-DF2, 29 differences between them of over 0.2 eV (0.87 on average) were 58% off, and 86% had the right sign. So rev-vdW-DF2 missed our pass mark (0.2 eV and 25%, with differences under 50% off and 85% right in sign). RPBE met it. Trends between faces are barely tested. No measured case had a halogen, a precursor or a large ligand, or was on Mo or a silicide.", "A random 162 steps were searched again on PET-MAD alone, about three times as hard and from another seed. In rev-vdW-DF2 its top was over 0.1 eV lower (about 14% of a typical barrier) in 24, and that much higher in 11. Only 10 of the lower ones were converged saddles that lead to the products, and those were at most 0.5 eV lower.", "As a test of the program alone, VASP made r²SCAN+rVV10 single points on the same structures for 1099 steps of smaller fragments without spin. Its barriers differed from our DFT code's by a mean 0.004 eV (0.6% of their mean size), and by at most 0.03."], "outcome": "The top is a saddle that was converged on DFT's forces, with a negative curvature along its mode. DFT relaxations from its two sides gave the structures before and after it. Those could stop at 0.05 eV/Å, so either may be a shelf and no true minimum.", "top_above_the_reactants_eV": {"rev-vdW-DF2": 1.04, "r²SCAN+rVV10": 1.17, "optB88-vdW": 1.05, "RPBE": 1.11, "range": "0.13 eV, 12% of their mean size (0.13 eV without RPBE)"}, "reaction_energy_eV": {"rev-vdW-DF2": -0.81, "r²SCAN+rVV10": -0.83, "optB88-vdW": -0.86, "RPBE": -0.84, "range": "0.05 eV, 6% of their mean size (0.05 eV without RPBE)", "signs": "agree"}, "rates": {"about": "By transition-state theory, at kT/h over the highest in free energy of the top and the two sides, with no tunnelling, diffusion or count of equivalent paths. Where two fragments meet, a constant is per site, and is to be multiplied by both coverages. The adsorbate's atoms vibrate harmonically on a rigid slab, with imaginary modes and those under 50 cm⁻¹ raised to that, which understates the entropy of what is loosely bound.", "°C": [200, 300, 400], "forward": {"rev-vdW-DF2_zero_point_change_to_the_top_eV": -0.19, "rev-vdW-DF2_prefactor_over_the_top_at_300_°C_per_s": "4.3e+12", "log10_rate_constant_per_s": {"rev-vdW-DF2": [3.5, 5.1, 6.3], "r²SCAN+rVV10": [2.1, 4.0, 5.3], "optB88-vdW": [3.4, 5.1, 6.3], "RPBE": [2.8, 4.6, 5.8], "range": [1.4, 1.1, 1.0], "range_without_RPBE": [1.4, 1.1, 1.0]}}, "backward": {"rev-vdW-DF2_zero_point_change_to_the_top_eV": -0.07, "rev-vdW-DF2_prefactor_over_the_top_at_300_°C_per_s": "1.9e+12", "log10_rate_constant_per_s": {"rev-vdW-DF2": [-6.7, -3.4, -1.0], "r²SCAN+rVV10": [-8.4, -4.7, -2.2], "optB88-vdW": [-7.3, -3.9, -1.4], "RPBE": [-7.7, -4.2, -1.7], "range": [1.7, 1.3, 1.2], "range_without_RPBE": [1.7, 1.3, 1.2]}}}, "in_rev-vdW-DF2": {"apart": {"COH*": "C to 2 Mo", "CO*": "C to 1 Mo", "H*": "H to 2 Mo"}, "along_the_path": {"before": {"eV_against_the_top_on_the_structures_mesh": -1.03, "parting_O2–H3_Å": 0.98, "bonded": "C to 2 Mo"}, "top": {"eV_against_the_top_on_the_structures_mesh": 0.0, "parting_O2–H3_Å": 1.36, "bonded": "C to 2 Mo; H to 1 Si"}, "after": {"eV_against_the_top_on_the_structures_mesh": -1.45, "parting_O2–H3_Å": 3.73, "bonded": "C to 1 Mo; H to 1 Si"}}, "at_the_top": {"bonds_to_the_slab_Å": {"C1–Mo(s)": [2.1, 2.11], "H3–Si(s)": [1.83]}, "own_bonds_Å": {"C1–O2": 1.25}, "bader_charge_e": -0.67, "bader_charges_e": {"C1": 0.23, "O2": -1.04, "H3": 0.14}, "work_function_eV": {"clean": 4.92, "with_it": 5.14}, "d_band_centre_of_the_bonded_atoms_when_clean_eV": -0.32, "largest_move_of_a_slab_atom_Å": 0.25, "wavenumbers_cm-1": "1538i 111 247 362 395 437 851 1113 1479", "structure_Å": "C1 0.00 0.00 0.63; O2 -0.64 -0.06 1.71; H3 -1.72 -0.85 1.46; Mo(s) 1.30 0.85 -0.78; Mo(s) -0.45 -1.16 -1.07; Si(s) -2.73 -1.72 0.21"}}, "run_times": ["a search for a fragment's poses with the learned potential PET-MAD (57 atoms): 155 s on 16 vCPUs (Intel Xeon).", "a search for a step's saddles with the learned potential PET-MAD (57 atoms): 1,157 s on 16 vCPUs (Intel Xeon).", "rev-vdW-DF2 search for a saddle and its ends in our DFT code, with the learned potential PET-MAD choosing the steps (57 atoms): 470 s on 16 vCPUs (Intel Xeon).", "rev-vdW-DF2 relaxation of a slab in our DFT code (54 atoms): 20 s on 16 vCPUs (AMD EPYC).", "rev-vdW-DF2 single point on a slab in our DFT code, with a search for lower electronic states, 3 runs (54 to 57 atoms): 14 to 277 s each on 16 vCPUs (AMD EPYC, Intel Xeon).", "r²SCAN+rVV10 single point on a slab in our DFT code, with a search for lower electronic states, 2 runs (54 to 57 atoms): 105 to 112 s each on 16 vCPUs (AMD EPYC, Intel Xeon).", "optB88-vdW single point on a slab in our DFT code, with a search for lower electronic states, 2 runs (54 to 57 atoms): 19 to 104 s each on 16 vCPUs (AMD EPYC, Intel Xeon).", "RPBE single point on a slab in our DFT code, with a search for lower electronic states, 2 runs (54 to 57 atoms): 16 to 26 s each on 16 vCPUs (AMD EPYC).", "searches for saddles and their ends with a learned potential, and not DFT (57 atoms): 21 s on one shared H100.", "rev-vdW-DF2 force constants of an adsorbate by finite differences in our DFT code (57 atoms): 280 s on 16 vCPUs (Intel Xeon)."]}